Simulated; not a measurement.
{"formula": "BaNdCuO2(BO3)", "space_group": "P4bm", "property": "band gap", "method": {"name": "HSE06, without phonons or spin–orbit coupling", "program": "our DFT code", "known_error": "In our tests on nine magnetic oxides of copper, HSE06's gap was always wider than the measured one, by 1.4 eV on average."}, "notes": ["Real 4f levels can lie within the gap, and absorb light below it.", "Excitations within a partly filled d shell can absorb light far below this gap.", "The remaining notes are on the crystal's structure and ground state.", "Nd is calculated as trivalent, with its 4f electrons held in the core, so their moment and levels are left out. Its PAW file is pslibrary's, regenerated with an added f projector that was set by agreement with VASP.", "r²SCAN can choose the wrong magnetic order, or give one to a crystal that really has none."], "structure": {"cell": {"a": 5.519, "c": 7.502}, "sites": [["Ba", "2a", 0, 0, 0], ["Nd", "2a", 0, 0, 0.4936], ["Cu", "2b", 0.5, 0, 0.2706], ["B", "2b", 0.5, 0, 0.7592], ["O", "2b", 0.5, 0, 0.9438], ["O", "4c", 0.1553, 0.6553, 0.6711], ["O", "4c", 0.2524, 0.7524, 0.287]], "relaxed_in": "r²SCAN", "starting_structure": "a calculated one from the Materials Project"}, "values": {"band_gap_eV": 2.84, "gap_type": "indirect", "valence_top_at": "X", "conduction_bottom_at": "M", "least_direct_gap_eV": 3.65, "least_direct_gap_at": "A", "sizes_of_the_largest_moments_within_atomic_spheres_μB": {"Cu": 0.68}}, "ground_state": {"method": "r²SCAN", "program": "our DFT code", "energy_above_hull_meV_per_atom": 0, "band_gap_eV": 0.55, "magnetic_order_without_4f_moments": "antiferromagnetic"}, "run_times": {"this_property": ["Our DFT code, HSE06 single point with band energies (18 atoms, 32 k-points, bands at 1 k-point, spin-polarised): 2.9 min on 16 vCPUs (AMD EPYC)."]}}